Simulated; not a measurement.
{"formula": "C22H24N2O6", "space_group": "P-1", "property": "orbital make-up of the electronic states", "method": {"name": "r²SCAN+rVV10, with Löwdin's projections of the states", "program": "our DFT code", "known_error": "In our tests on 61 crystals, our DFT code and VASP agreed within 0.05 eV on a centre and 1 point on a share nine times in ten, but another choice of orbitals often changes a share by 10 to 60% of itself, and typically moves a centre by 0.1 eV, or by 0.3 for an early metal's d and 0.7 for a metal's p."}, "notes": ["Our DFT code projects the states on free atoms' orbitals, made orthogonal by Löwdin's method, and our own script averages over energy, so counts and shares are approximate.", "A shell's centre is the mean energy of the middle 80% of its filled states, over all its element's atoms, and its marks are the means around their 10% and 90% points. Its count includes its share of the bonds, so a formally empty shell has one too.", "Energies are from the valence-band top, and states are counted down to −12 eV. A shell may have gaps between its marks, so its centre is a mean and needn't be a level. Weight in a distant band can pull a mark far out, and the centre too.", "The shares of the highest filled and the lowest empty state are means over any states that are degenerate with them. Those within 0.3 eV can differ, since a flatter band nearby can outweigh that state.", "The rest of the states lies in shells that aren't named, such as most elements' outer s, or in no orbital, as between the atoms."], "caution": "Some of these results are doubtful; see the notes after them.", "structure": {"cell": {"a": 4.972, "b": 5.245, "c": 17.229, "alpha": 93.62, "beta": 89.08, "gamma": 102.09}, "sites": [["C", "2i", 0.0255, 0.3153, 0.2693], ["C", "2i", 0.0837, 0.8329, 0.9436], ["C", "2i", 0.0952, 1.0062, 0.0725], ["C", "2i", 0.1051, 0.9156, 0.683], ["C", "2i", 0.1133, 0.8282, 0.597], ["C", "2i", 0.1268, 0.6836, 0.87], ["C", "2i", 0.1695, 0.0479, 0.1548], ["C", "2i", 0.1718, 0.3021, 0.4334], ["C", "2i", 0.1865, 0.8333, 0.0186], ["C", "2i", 0.2971, 0.5325, 0.3854], ["C", "2i", 0.3114, 0.4459, 0.2994], ["H", "2i", 0.0183, 0.9345, 0.3088], ["H", "2i", 0.1056, 0.5404, 0.7277], ["H", "2i", 0.1605, 0.3661, 0.4947], ["H", "2i", 0.2032, 0.9943, 0.563], ["H", "2i", 0.1714, 0.6815, 0.3928], ["H", "2i", 0.249, 0.6886, 0.5892], ["H", "2i", 0.3112, 0.0012, 0.7052], ["H", "2i", 0.3047, 0.1591, 0.4298], ["H", "2i", 0.3976, 0.6096, 0.2645], ["H", "2i", 0.4123, 0.7132, 0.0905], ["H", "2i", 0.4442, 0.3044, 0.2922], ["H", "2i", 0.5027, 0.6261, 0.4065], ["O", "2i", 0.2649, 0.52, 0.8576], ["O", "2i", 0.3258, 0.9395, 0.1883], ["O", "2i", 0.3568, 0.6803, 0.036], ["N", "2i", 0.0307, 0.2325, 0.1868]], "relaxed_in": "r²SCAN+rVV10", "starting_structure": "a measured one from the Crystallography Open Database"}, "values": {"filled_shells": {"C 2p": {"electrons_per_atom": 2.7, "centre_eV": -5.24, "lower_mark_eV": -9.4, "upper_mark_eV": -2.1}, "H 1s": {"electrons_per_atom": 0.7, "centre_eV": -5.22, "lower_mark_eV": -10.0, "upper_mark_eV": -2.4}, "O 2p": {"electrons_per_atom": 4.6, "centre_eV": -4.35, "lower_mark_eV": -8.3, "upper_mark_eV": -1.3}, "N 2p": {"electrons_per_atom": 3.4, "centre_eV": -5.91, "lower_mark_eV": -11.4, "upper_mark_eV": -1.2}}, "shares_within_0.3_eV_of_the_valence_band_top_percent": {"C 2p": 53, "O 2p": 46, "the rest": 1}, "shares_within_0.3_eV_of_the_conduction_band_bottom_percent": {"C 2p": 67, "O 2p": 31, "the rest": 2}, "shares_of_the_highest_filled_state_percent": {"C 2p": 51, "O 2p": 48, "the rest": 1}, "shares_of_the_lowest_empty_state_percent": {"C 2p": 68, "O 2p": 30, "the rest": 2}}, "ground_state": {"method": "r²SCAN+rVV10", "program": "our DFT code", "energy_above_hull_meV_per_atom": 147, "magnetic_order": "none"}, "notes_on_the_results": {"notes": ["What a shell has below the lowest energy that is counted, as in the 2s bands of N, O and F, is left out, so its count can be short. That limit may run through a band here, so the marks and centres of H 1s and N 2p may depend on it.", "The remaining notes are on the crystal's structure and ground state.", "Its volume ends 5% smaller than in the measured structure from which it began. The calculation leaves out thermal and zero-point expansion.", "In our tests on crystals of molecules, so narrow a gap in r²SCAN+rVV10 was typically 25 to 40% narrower than HSE06's, which may itself be too narrow."]}, "run_times": {"this_property": ["Our DFT code, r²SCAN+rVV10 single point with density of states (54 atoms, 75 k-points, 528-point k-mesh for the density of states): 87 s on 16 vCPUs (AMD EPYC)."]}}